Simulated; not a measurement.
{"formula": "RbCdBr2F", "space_group": "P2_1/m", "property": "orbital make-up of the electronic states", "method": {"name": "r²SCAN+rVV10, with Löwdin's projections of the states", "program": "our DFT code", "known_error": "In our tests on 61 crystals, our DFT code and VASP agreed within 0.05 eV on a centre and 1 point on a share nine times in ten, but another choice of orbitals often changes a share by 10 to 60% of itself, and typically moves a centre by 0.1 eV, or by 0.3 for an early metal's d and 0.7 for a metal's p."}, "notes": ["Our DFT code projects the states on free atoms' orbitals, made orthogonal by Löwdin's method, and our own script averages over energy, so counts and shares are approximate.", "A shell's centre is the mean energy of the middle 80% of its filled states, over all its element's atoms, and its marks are the means around their 10% and 90% points. Its count includes its share of the bonds, so a formally empty shell has one too.", "What a shell has below the lowest energy that is counted, as in the 2s bands of N, O and F, is left out, so its count can be short.", "In our tests against measurement (in arXiv:1505.05245 and arXiv:2007.11150), r²SCAN put the d states of Zn and Cd 1.6 to 3.2 eV too high.", "Energies are from the valence-band top, and states are counted down to −12 eV, or −17 for Rb 4p and Cd 4d. A shell may have gaps between its marks, so its centre is a mean and needn't be a level. Weight in a distant band can pull a mark far out, and the centre too.", "The shares of the highest filled and the lowest empty state are means over any states that are degenerate with them. Those within 0.3 eV can differ, since a flatter band nearby can outweigh that state.", "These states are calculated without spin–orbit coupling, which would split Br 4p and Rb 4p.", "The remaining notes are on the crystal's structure and ground state.", "The gap of a halide in r²SCAN+rVV10 is typically 25 to 35% too narrow, by our tests."], "caution": "Some of these results are doubtful; see the notes after them.", "structure": {"cell": {"a": 7.759, "b": 4.202, "c": 8.624, "beta": 104.94}, "sites": [["Rb", "2e", 0.1314, 0.25, 0.3464], ["Cd", "2e", 0.351, 0.25, 0.8161], ["Br", "2e", 0.5874, 0.25, 0.3669], ["Br", "2e", 0.716, 0.25, -0.0228], ["F", "2e", 0.081, 0.25, 0.6748]], "relaxed_in": "r²SCAN+rVV10", "starting_structure": "a calculated one from the Alexandria database"}, "values": {"filled_shells": {"Rb 4p": {"electrons_per_atom": 6.0, "centre_eV": -8.44, "lower_mark_eV": -8.5, "upper_mark_eV": -8.3}, "Cd 4d": {"electrons_per_atom": 10.0, "centre_eV": -6.75, "lower_mark_eV": -6.9, "upper_mark_eV": -6.3}, "Br 4p": {"electrons_per_atom": 5.6, "centre_eV": -1.32, "lower_mark_eV": -3.1, "upper_mark_eV": -0.3}, "F 2p": {"electrons_per_atom": 5.8, "centre_eV": -1.94, "lower_mark_eV": -3.5, "upper_mark_eV": -1.1}}, "shares_within_0.3_eV_of_the_valence_band_top_percent": {"Br 4p": 91, "F 2p": 4, "Cd 4d": 3, "the rest": 2}, "shares_within_0.3_eV_of_the_conduction_band_bottom_percent": {"Br 4p": 13, "F 2p": 3, "the rest": 85}, "shares_of_the_highest_filled_state_percent": {"Br 4p": 94, "Cd 4d": 3, "F 2p": 1, "the rest": 1}, "shares_of_the_lowest_empty_state_percent": {"Br 4p": 10, "F 2p": 2, "the rest": 88}}, "ground_state": {"method": "r²SCAN+rVV10", "program": "our DFT code", "energy_above_hull_meV_per_atom": 41, "magnetic_order": "none"}, "notes_on_the_results": {"notes": ["The highest energy at which Rb 4p holds most of the states is −8.25 eV, and the next band begins 1.25 eV above that.", "The rest of the states lies in shells that aren't named, such as most elements' outer s, or in no orbital, as between the atoms. At the conduction-band bottom it is so large that the named shells are a poor description. Most metals' empty p shells aren't projected on, so their neighbours' counts and shares take in part of that weight."]}, "run_times": {"this_property": ["Our DFT code, r²SCAN+rVV10 single point with density of states (10 atoms, 72 k-points, 728-point k-mesh for the density of states): 40 s on 16 vCPUs (Intel Xeon)."]}}